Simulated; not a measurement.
{"formula": "Ba2TeS", "space_group": "R3m", "property": "effective masses", "method": {"name": "r²SCAN+rVV10 without spin–orbit coupling or phonons, as the bare bands' conductivity masses, averaged over each edge's carriers at 300 K", "program": "The DFT code and BoltzTraP2 26.3.1", "known_error": "In our tests against HSE06 with spin–orbit coupling, r²SCAN's mean masses were 8% off for the electrons of 12 semiconductors and 13% off for the holes of nine, which were mostly too light."}, "notes": ["A carrier's mass is the harmonic mean over directions.", "The distance to the next band is the least at one k-point, among the states within 0.1 eV of the edge.", "Spin–orbit coupling on its heavy atoms can change the masses markedly.", "Spin–orbit coupling splits a degenerate valence top, and can make the holes' density-of-states mass lighter.", "Coordinates of k are in the reciprocal axes of the conventional cell.", "The remaining notes are on the crystal's structure and ground state.", "The gap in r²SCAN+rVV10 is typically 20 to 30% too narrow, by our tests.", "With spin–orbit coupling a gap in r²SCAN+rVV10 is usually too narrow, so it needn't be nearer the real one than the gap without."], "caution": "The crystal's structure or ground state is in some doubt; see the notes after the results.", "values": {"electron_mass_mₑ": 0.56, "electron_masses_by_direction_mₑ": {"in the ab plane": 0.54, "along c": 0.6}, "electron_density_of_states_mass_mₑ": 1.3, "effective_density_of_conduction_states_at_300_K_per_cm3": 3.6e+19, "conduction_bottom_at": "zone-boundary point k = (0, 0.5, 1)", "distance_to_the_next_conduction_band_eV": 1.67, "hole_mass_mₑ": 1.8, "hole_masses_by_direction_mₑ": {"in the ab plane": 1.3, "along c": 14}, "hole_density_of_states_mass_mₑ": 3.3, "effective_density_of_valence_states_at_300_K_per_cm3": 1.5e+20, "valence_top_at": "zone-boundary point k = (0, 0, 1.5)", "distance_to_the_next_valence_band_eV": 0.0}, "structure": {"cell": {"a": 4.629, "c": 24.288}, "sites": [["Ba", "3a", 0, 0, 0], ["Ba", "3a", 0, 0, 0.1828], ["Te", "3a", 0, 0, 0.4241], ["S", "3a", 0, 0, 0.5926]], "relaxed_in": "r²SCAN+rVV10", "starting_structure": "a calculated one from the Alexandria database"}, "ground_state": {"method": "r²SCAN+rVV10", "program": "dft", "energy_above_hull_meV_per_atom": 93, "magnetic_order": "none"}, "notes_on_the_results": {"notes": ["Two bands meet at the valence top, to within 5 meV.", "The remaining notes are on the crystal's structure and ground state.", "Another structure of this formula, one from Alexandria in space group R-3m, lies 62 meV per atom below the crystal."]}, "run_times": {"this_property": ["r²SCAN+rVV10 single point with band energies, 4 runs (4 atoms, 64 k-points): from 10 s (bands at 48 k-points) to 43 s (bands at 250 k-points) on 4 vCPUs (Intel Xeon), summing to 97 s.", "r²SCAN+rVV10 single point with band energies, 2 runs (4 atoms, 64 k-points, bands at 320 k-points): 13 to 17 s each on 16 vCPUs (Intel Xeon).", "BoltzTraP2, band interpolation and Boltzmann transport (4 atoms, 4 bands, 539 irreducible k-points): 24 s on 4 vCPUs (AMD EPYC).", "Together these used 16 vCPU-minutes."]}}